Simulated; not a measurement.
{"formula": "MnIrSb", "space_group": "F-43m", "property": "magnetocrystalline anisotropy and orbital moments", "method": {"name": "r²SCAN with spin–orbit coupling, by second variation with a local stand-in for r²SCAN's exchange–correlation kernel in the spins' response", "program": "dft", "known_error": "We haven't tested its orbital moments against measurements."}, "notes": ["These values belong to the calculated collinear order, which may well not be the real one, and another order would have others.", "Orbital moments are means over a site's atoms, within atomic spheres, in second variation, and positive where parallel to the atom's spin.", "The finest k-mesh has 729 points, with 45 empty bands and a smearing of 0.1 eV.", "The remaining notes are on the crystal's structure and ground state.", "r²SCAN can give a metal moments that are too large, or that the real one lacks, and can choose the wrong order.", "r²SCAN's large moments on Mn made several metals' volumes over 5% too large in our tests."], "caution": "The crystal's structure or ground state is in some doubt; see the notes after the results.", "structure": {"cell": {"a": 6.114}, "sites": [["Mn", "4a", 0, 0, 0], ["Ir", "4c", 0.25, 0.25, 0.25], ["Sb", "4b", 0.5, 0.5, 0.5]], "relaxed_in": "r²SCAN", "starting_structure": "a calculated one from the Materials Project"}, "values": {"anisotropy_constant_MJ_per_m3": null, "spin_magnetisation_T": 0.71, "orbital_moments_μB": {"spins along a": {"Mn": 0.044, "Ir": 0.082}}}, "measured": ["Measured: saturation moment per atom 1.27 μB (C1_b half-Heusler)."], "ground_state": {"method": "r²SCAN", "program": "dft", "energy_above_hull_meV_per_atom": 32, "magnetic_order": "ferromagnetic", "kind_of_order_is_decided_in_this_method": false}, "notes_on_the_results": {"notes": ["Spin–orbit coupling is added to the collinear state by second variation. In r²SCAN the spin moments within atomic spheres are Mn 3.81, Ir −0.15, Sb −0.09 μB.", "The crystal and its order are cubic, so to second order in the coupling no direction is favoured. The fourth-order constant that is left isn't calculated. In a metal it is usually some hundredths of a MJ/m³, but can be much more where an atom has a large orbital moment.", "The remaining notes are on the crystal's structure and ground state.", "The magnetic order is undecided, since the lowest states are too close to rank with confidence.", "A non-collinear magnetic order, of which none was calculated, is likely to be lower."]}, "run_times": {"this_property": ["r²SCAN single point with force-theorem magnetic anisotropy (3 atoms, 9×9×9 k-mesh, spin-polarised): 26 s on 4 vCPUs (AMD EPYC)."]}}